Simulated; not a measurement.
{"formula": "BaCuSi2P3", "space_group": "P2_1/m", "property": "orbital make-up of the electronic states", "method": {"name": "r²SCAN, with Löwdin's projections of the states", "program": "our DFT code", "known_error": "In our tests on 61 crystals, our DFT code and VASP agreed within 0.05 eV on a centre and 1 point on a share nine times in ten, but another choice of orbitals often changes a share by 10 to 60% of itself, and typically moves a centre by 0.1 eV, or by 0.3 for an early metal's d and 0.7 for a metal's p."}, "notes": ["Our DFT code projects the states on free atoms' orbitals, made orthogonal by Löwdin's method, and our own script averages over energy, so counts and shares are approximate.", "A shell's centre is the mean energy of the middle 80% of its filled states, over all its element's atoms, and its marks are the means around their 10% and 90% points. Its count includes its share of the bonds, so a formally empty shell has one too.", "Energies are from the valence-band top, and states are counted down to −12 eV, or −17 for Ba 5p, Si 3p and P 3p. A shell may have gaps between its marks, so its centre is a mean and needn't be a level. Weight in a distant band can pull a mark far out, and the centre too.", "The shares of the highest filled and the lowest empty state are means over any states that are degenerate with them. Those within 0.3 eV can differ, since a flatter band nearby can outweigh that state.", "The rest of the states lies in shells that aren't named, such as most elements' outer s, or in no orbital, as between the atoms. Most metals' empty p shells aren't projected on, so their neighbours' counts and shares take in part of that weight.", "The empty d shell of Ba is projected on for the shares, and not for the counts.", "The d shell of Ba is wide enough to take in part of the neighbours' states, so its weight in the filled states can be too high.", "These states are calculated without spin–orbit coupling, which would split Ba 5p."], "structure": {"cell": {"a": 4.555, "b": 10.197, "c": 6.967, "beta": 109.19}, "sites": [["Ba", "2e", 0.2214, 0.25, 0.0086], ["Cu", "2e", 0.4155, 0.25, 0.5961], ["Si", "4f", 0.2312, 0.5591, 0.5275], ["P", "2e", 0.9151, 0.25, 0.3684], ["P", "4f", 0.3785, 0.5539, 0.2465]], "relaxed_in": "r²SCAN", "starting_structure": "a calculated one from the Open Quantum Materials Database"}, "values": {"filled_shells": {"Ba 5p": {"electrons_per_atom": 6.0, "centre_eV": -13.71, "lower_mark_eV": -14.0, "upper_mark_eV": -13.0}, "Cu 3d": {"electrons_per_atom": 9.8, "centre_eV": -2.67, "lower_mark_eV": -3.9, "upper_mark_eV": -1.3}, "Si 3p": {"electrons_per_atom": 2.5, "centre_eV": null, "lower_mark_eV": null, "upper_mark_eV": -1.7}, "P 3p": {"electrons_per_atom": 4.1, "centre_eV": -3.13, "lower_mark_eV": -6.7, "upper_mark_eV": -0.9}}, "shares_within_0.3_eV_of_the_valence_band_top_percent": {"P 3p": 59, "Si 3p": 16, "Ba 5d": 6, "Cu 3d": 6, "the rest": 13}, "shares_within_0.3_eV_of_the_conduction_band_bottom_percent": {"Ba 5d": 38, "Si 3p": 25, "P 3p": 10, "Cu 3d": 2, "the rest": 25}, "shares_of_the_highest_filled_state_percent": {"P 3p": 66, "Si 3p": 13, "Cu 3d": 6, "Ba 5d": 2, "the rest": 13}, "shares_of_the_lowest_empty_state_percent": {"Ba 5d": 36, "Si 3p": 28, "P 3p": 9, "Cu 3d": 2, "the rest": 25}}, "ground_state": {"method": "r²SCAN", "program": "our DFT code", "energy_above_hull_meV_per_atom": 9, "magnetic_order": "none"}, "notes_on_the_results": {"notes": ["Part of Si 3p lies far down, among the s bands, which pull its lower mark down to −11.5 eV, and can pull its centre too, which comes out at −5.47 eV, so neither is given as a value.", "The highest energy at which Ba 5p holds most of the states is −13.34 eV, with no empty range between that and the next filled states.", "The remaining notes are on the crystal's structure and ground state.", "At its size, the gap in r²SCAN is typically 20 to 40% too narrow, by our tests, and can be under half the real one."]}, "run_times": {"this_property": ["Our DFT code, r²SCAN single point with density of states, 2 runs (14 atoms, 105 k-points, 702-point k-mesh for the density of states): 41 to 52 s each on 16 vCPUs (AMD EPYC).", "Of these, the runs added for the analysis of the shells used 14 vCPU-minutes.", "Of these, the runs added for the analysis of the band edges used 11 vCPU-minutes."]}}